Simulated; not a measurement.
{"material": "amorphous Al₀.₉Hf₀.₁O₁.₅₅ on GaN", "family": "amorphous insulators on GaN and silicon carbide", "design": {"channel": "GaN", "host": "Al", "guest": "Hf", "share": 0.1, "nitrogen": 0}, "what": "one periodic stack of amorphous Al₀.₉Hf₀.₁O₁.₅₅ and GaN(0001), with two interfaces", "formula": "Al44Ga120Hf5H18N120O85", "method": "Quenched from the melt with the learned potential PET-MAD, and partly relaxed in r²SCAN with the channel's inner planes held. The barriers use this stack's line-up, HSE06 edges for the channel, and dielectric-dependent PBE0 edges for the vibrating glass. The channel is two mirrored halves, whose backs are capped with hydrogen and face each other across a gap.", "check_against_measurements": {"summary": "Barriers for holes were compared with 18 photoemission values from three groups, mostly of simple oxides on GaN. A change of insulator within one group's values was 0.63 eV off, against 1.03 eV for predicting no change, but among the metal oxides alone it was hardly better than predicting no change. Barriers for electrons failed the same check (1.6 eV off, no better than no change), and oxynitrides, the interface's own dipole and the other properties are unchecked.", "properties": {"barrier for holes": {"bar": "missed, with an error in a change of 0.63 eV, where 0.5 was allowed and predicting no change gives 1.03", "least_change_taken_as_resolved": "0.65 eV"}}, "failed": {"barrier for electrons": "an error in a change of 1.63 eV, against a bar of 0.50 and 1.60 for predicting no change"}}, "known_limit": "Against 12 measured cases on GaN and SiC, ten of this method's conduction edges were within about 0.8 eV, as often high as low. MgO's was about 3 eV too low, and that of an oxide of Al and Ti 1.5 eV too high. So a change in the barrier for electrons between insulators was no better than predicting none.", "caveats": ["By our own rule, a cell is partly crystallised if its cations' strongest Bragg peak is over half a perfect crystal's. Glassy ones have 0.15 to 0.4 of it, and some lie between.", "The hybrid's gaps of these glasses can miss those of real films by about 2 eV either way. Silica's is 9.9 eV against a measured 8.9 (Afanas'ev and Stesmans, 2000), and MgO's barriers on GaN are 2.3 eV for holes and 0.1 for electrons, against a measured 1.2 and 2.8 (Supardan and colleagues, 2019)."], "against_photoemission": "This very pair wasn't compared. In the check's Al₂O₃ on GaN, the insulator's conduction edge over the channel's valence edge is 0.13 eV above the median of 3 series of measurements (whose values span 0.8 eV), and the barrier for holes is within 0.1 eV of the median of 2 series of measurements (whose values span 0.8 eV). This design may miss by another amount.", "quench_ps": 13.8, "partly_crystallised": false, "strongest_bragg_peak_of_the_cations": 0.21, "barriers_ev": {"electrons": 2.558, "holes": 1.395}, "r2scan_gap_at_one_k_point_ev": 2.025, "largest_force_left_ev_angstrom": 0.058, "structure_from_learned_potential": {"lattice_angstrom": [[9.567, 5.524, 0.0], [-9.567, 5.524, 0.0], [0.0, 0.0, 45.228]], "sites_fractional": [["Ga", 0.0032, 0.5017, 0.6213], ["Ga", 0.1884, 0.8391, 0.6196], ["Ga", 0.0122, 0.006, 0.623], ["Ga", 0.1719, 0.3318, 0.6203], ["Ga", 0.3356, 0.6649, 0.6203], ["Ga", 0.3424, 0.1716, 0.6188], ["Ga", 0.5037, 0.501, 0.6175], ["Ga", 0.6745, 0.832, 0.6232], ["Ga", 0.4868, 0.9885, 0.6188], ["Ga", 0.6733, 0.3295, 0.62], ["Ga", 0.8396, 0.665, 0.6197], ["Ga", 0.835, 0.1604, 0.6204], ["N", 0.1715, 0.666, 0.6059], ["N", 0.3368, 0.008, 0.6028], ["N", 0.1737, 0.1687, 0.6055], ["N", 0.3352, 0.5005, 0.6054], ["N", 0.5061, 0.8303, 0.6075], ["N", 0.5097, 0.337, 0.6057], ["N", 0.6734, 0.6683, 0.6057], ["N", 0.8404, 0.9956, 0.6072], ["N", 0.6631, 0.156, 0.6068], ["N", 0.8364, 0.4973, 0.6054], ["N", 0.0125, 0.8356, 0.6094], ["N", 0.0032, 0.3327, 0.6076], ["Ga", 0.1669, 0.6661, 0.5628], ["Ga", 0.3335, 0.0012, 0.5611], ["Ga", 0.1672, 0.1666, 0.5629], ["Ga", 0.3329, 0.4999, 0.5625], ["Ga", 0.5015, 0.8327, 0.5634], ["Ga", 0.5014, 0.3336, 0.5626], ["Ga", 0.6678, 0.6678, 0.563], ["Ga", 0.8342, 0.9987, 0.5638], ["Ga", 0.6661, 0.1651, 0.5632], ["Ga", 0.8335, 0.4996, 0.5628], ["Ga", 0.002, 0.8344, 0.5641], ["Ga", 0.0006, 0.3336, 0.5637], ["N", 0.0, 0.5, 0.5488], ["N", 0.1667, 0.8333, 0.5488], ["N", 0.0, 0.0, 0.5488], ["N", 0.1667, 0.3333, 0.5488], ["N", 0.3333, 0.6667, 0.5488], ["N", 0.3333, 0.1667, 0.5488], ["N", 0.5, 0.5, 0.5488], ["N", 0.6667, 0.8333, 0.5488], ["N", 0.5, 0.0, 0.5488], ["N", 0.6667, 0.3333, 0.5488], ["N", 0.8333, 0.6667, 0.5488], ["N", 0.8333, 0.1667, 0.5488], ["Ga", 0.0, 0.5, 0.5055], ["Ga", 0.1667, 0.8333, 0.5055], ["Ga", 0.0, 0.0, 0.5055], ["Ga", 0.1667, 0.3333, 0.5055], ["Ga", 0.3333, 0.6667, 0.5055], ["Ga", 0.3333, 0.1667, 0.5055], ["Ga", 0.5, 0.5, 0.5055], ["Ga", 0.6667, 0.8333, 0.5055], ["Ga", 0.5, 0.0, 0.5055], ["Ga", 0.6667, 0.3333, 0.5055], ["Ga", 0.8333, 0.6667, 0.5055], ["Ga", 0.8333, 0.1667, 0.5055], ["N", 0.1667, 0.6667, 0.4914], ["N", 0.3333, 1.0, 0.4914], ["N", 0.1667, 0.1667, 0.4914], ["N", 0.3333, 0.5, 0.4914], ["N", 0.5, 0.8333, 0.4914], ["N", 0.5, 0.3333, 0.4914], ["N", 0.6667, 0.6667, 0.4914], ["N", 0.8333, 1.0, 0.4914], ["N", 0.6667, 0.1667, 0.4914], ["N", 0.8333, 0.5, 0.4914], ["N", 0.0, 0.8333, 0.4914], ["N", 1.0, 0.3333, 0.4914], ["Ga", 0.1667, 0.6667, 0.4481], ["Ga", 0.3333, 1.0, 0.4481], ["Ga", 0.1667, 0.1667, 0.4481], ["Ga", 0.3333, 0.5, 0.4481], ["Ga", 0.5, 0.8333, 0.4481], ["Ga", 0.5, 0.3333, 0.4481], ["Ga", 0.6667, 0.6667, 0.4481], ["Ga", 0.8333, 1.0, 0.4481], ["Ga", 0.6667, 0.1667, 0.4481], ["Ga", 0.8333, 0.5, 0.4481], ["Ga", 0.0, 0.8333, 0.4481], ["Ga", 1.0, 0.3333, 0.4481], ["N", 0.0, 0.5, 0.4339], ["N", 0.1667, 0.8333, 0.4339], ["N", 0.0, 0.0, 0.4339], ["N", 0.1667, 0.3333, 0.4339], ["N", 0.3333, 0.6667, 0.4339], ["N", 0.3333, 0.1667, 0.4339], ["N", 0.5, 0.5, 0.4339], ["N", 0.6667, 0.8333, 0.4339], ["N", 0.5, 0.0, 0.4339], ["N", 0.6667, 0.3333, 0.4339], ["N", 0.8333, 0.6667, 0.4339], ["N", 0.8333, 0.1667, 0.4339], ["Ga", 0.0, 0.5, 0.3907], ["Ga", 0.1667, 0.8333, 0.3907], ["Ga", 0.0, 0.0, 0.3907], ["Ga", 0.1667, 0.3333, 0.3907], ["Ga", 0.3333, 0.6667, 0.3907], ["Ga", 0.3333, 0.1667, 0.3907], ["Ga", 0.5, 0.5, 0.3907], ["Ga", 0.6667, 0.8333, 0.3907], ["Ga", 0.5, 0.0, 0.3907], ["Ga", 0.6667, 0.3333, 0.3907], ["Ga", 0.8333, 0.6667, 0.3907], ["Ga", 0.8333, 0.1667, 0.3907], ["N", 0.1667, 0.6667, 0.3765], ["N", 0.3333, 1.0, 0.3765], ["N", 0.1667, 0.1667, 0.3765], ["N", 0.3333, 0.5, 0.3765], ["N", 0.5, 0.8333, 0.3765], ["N", 0.5, 0.3333, 0.3765], ["N", 0.6667, 0.6667, 0.3765], ["N", 0.8333, 1.0, 0.3765], ["N", 0.6667, 0.1667, 0.3765], ["N", 0.8333, 0.5, 0.3765], ["N", 0.0, 0.8333, 0.3765], ["N", 1.0, 0.3333, 0.3765], ["H", 0.3333, 1.0, 0.354], ["H", 0.1667, 0.1667, 0.354], ["H", 0.3333, 0.5, 0.354], ["H", 0.5, 0.8333, 0.354], ["H", 0.6667, 0.6667, 0.354], ["H", 0.6667, 0.1667, 0.354], ["H", 0.8333, 0.5, 0.354], ["H", 0.0, 0.8333, 0.354], ["H", 1.0, 0.3333, 0.354], ["Ga", 0.9941, 0.4926, 0.001], ["Ga", 0.1694, 0.8302, 0.9985], ["Ga", 0.9993, 0.9915, 0.9988], ["Ga", 0.1592, 0.3287, 0.002], ["Ga", 0.3276, 0.6595, 0.0027], ["Ga", 0.3315, 0.1672, 0.9994], ["Ga", 0.4988, 0.5, 0.0], ["Ga", 0.6663, 0.8304, 0.0027], ["Ga", 0.4963, 0.9928, 0.9986], ["Ga", 0.658, 0.3282, 0.001], ["Ga", 0.8401, 0.6658, 0.0021], ["Ga", 0.8314, 0.1631, 0.0028], ["N", 0.1601, 0.6598, 0.0145], ["N", 0.3346, 0.0001, 0.0133], ["N", 0.1615, 0.1619, 0.0134], ["N", 0.33, 0.4931, 0.0151], ["N", 0.4969, 0.828, 0.0148], ["N", 0.4952, 0.3333, 0.0146], ["N", 0.669, 0.6637, 0.0138], ["N", 0.8351, 0.9965, 0.0146], ["N", 0.6617, 0.1617, 0.0137], ["N", 0.8281, 0.4937, 0.015], ["N", 0.0049, 0.8311, 0.015], ["N", 0.9949, 0.3289, 0.0159], ["Ga", 0.1653, 0.6662, 0.0576], ["Ga", 0.3336, 0.0001, 0.0567], ["Ga", 0.166, 0.1656, 0.057], ["Ga", 0.3332, 0.4988, 0.058], ["Ga", 0.4995, 0.8333, 0.0578], ["Ga", 0.499, 0.3333, 0.0575], ["Ga", 0.6668, 0.6656, 0.0576], ["Ga", 0.8347, 0.9997, 0.0578], ["Ga", 0.6653, 0.1658, 0.0573], ["Ga", 0.8328, 0.4991, 0.0578], ["Ga", 0.0016, 0.8336, 0.0576], ["Ga", 0.9997, 0.3334, 0.0585], ["N", 0.0, 0.5, 0.0716], ["N", 0.1667, 0.8333, 0.0716], ["N", 0.0, 0.0, 0.0716], ["N", 0.1667, 0.3333, 0.0716], ["N", 0.3333, 0.6667, 0.0716], ["N", 0.3333, 0.1667, 0.0716], ["N", 0.5, 0.5, 0.0716], ["N", 0.6667, 0.8333, 0.0716], ["N", 0.5, 0.0, 0.0716], ["N", 0.6667, 0.3333, 0.0716], ["N", 0.8333, 0.6667, 0.0716], ["N", 0.8333, 0.1667, 0.0716], ["Ga", 0.0, 0.5, 0.1148], ["Ga", 0.1667, 0.8333, 0.1148], ["Ga", 0.0, 0.0, 0.1148], ["Ga", 0.1667, 0.3333, 0.1148], ["Ga", 0.3333, 0.6667, 0.1148], ["Ga", 0.3333, 0.1667, 0.1148], ["Ga", 0.5, 0.5, 0.1148], ["Ga", 0.6667, 0.8333, 0.1148], ["Ga", 0.5, 0.0, 0.1148], ["Ga", 0.6667, 0.3333, 0.1148], ["Ga", 0.8333, 0.6667, 0.1148], ["Ga", 0.8333, 0.1667, 0.1148], ["N", 0.1667, 0.6667, 0.129], ["N", 0.3333, 1.0, 0.129], ["N", 0.1667, 0.1667, 0.129], ["N", 0.3333, 0.5, 0.129], ["N", 0.5, 0.8333, 0.129], ["N", 0.5, 0.3333, 0.129], ["N", 0.6667, 0.6667, 0.129], ["N", 0.8333, 1.0, 0.129], ["N", 0.6667, 0.1667, 0.129], ["N", 0.8333, 0.5, 0.129], ["N", 0.0, 0.8333, 0.129], ["N", 1.0, 0.3333, 0.129], ["Ga", 0.1667, 0.6667, 0.1723], ["Ga", 0.3333, 1.0, 0.1723], ["Ga", 0.1667, 0.1667, 0.1723], ["Ga", 0.3333, 0.5, 0.1723], ["Ga", 0.5, 0.8333, 0.1723], ["Ga", 0.5, 0.3333, 0.1723], ["Ga", 0.6667, 0.6667, 0.1723], ["Ga", 0.8333, 1.0, 0.1723], ["Ga", 0.6667, 0.1667, 0.1723], ["Ga", 0.8333, 0.5, 0.1723], ["Ga", 0.0, 0.8333, 0.1723], ["Ga", 1.0, 0.3333, 0.1723], ["N", 0.0, 0.5, 0.1864], ["N", 0.1667, 0.8333, 0.1864], ["N", 0.0, 0.0, 0.1864], ["N", 0.1667, 0.3333, 0.1864], ["N", 0.3333, 0.6667, 0.1864], ["N", 0.3333, 0.1667, 0.1864], ["N", 0.5, 0.5, 0.1864], ["N", 0.6667, 0.8333, 0.1864], ["N", 0.5, 0.0, 0.1864], ["N", 0.6667, 0.3333, 0.1864], ["N", 0.8333, 0.6667, 0.1864], ["N", 0.8333, 0.1667, 0.1864], ["Ga", 0.0, 0.5, 0.2297], ["Ga", 0.1667, 0.8333, 0.2297], ["Ga", 0.0, 0.0, 0.2297], ["Ga", 0.1667, 0.3333, 0.2297], ["Ga", 0.3333, 0.6667, 0.2297], ["Ga", 0.3333, 0.1667, 0.2297], ["Ga", 0.5, 0.5, 0.2297], ["Ga", 0.6667, 0.8333, 0.2297], ["Ga", 0.5, 0.0, 0.2297], ["Ga", 0.6667, 0.3333, 0.2297], ["Ga", 0.8333, 0.6667, 0.2297], ["Ga", 0.8333, 0.1667, 0.2297], ["N", 0.1667, 0.6667, 0.2438], ["N", 0.3333, 1.0, 0.2438], ["N", 0.1667, 0.1667, 0.2438], ["N", 0.3333, 0.5, 0.2438], ["N", 0.5, 0.8333, 0.2438], ["N", 0.5, 0.3333, 0.2438], ["N", 0.6667, 0.6667, 0.2438], ["N", 0.8333, 1.0, 0.2438], ["N", 0.6667, 0.1667, 0.2438], ["N", 0.8333, 0.5, 0.2438], ["N", 0.0, 0.8333, 0.2438], ["N", 1.0, 0.3333, 0.2438], ["H", 0.3333, 1.0, 0.2664], ["H", 0.1667, 0.1667, 0.2664], ["H", 0.3333, 0.5, 0.2664], ["H", 0.5, 0.8333, 0.2664], ["H", 0.6667, 0.6667, 0.2664], ["H", 0.6667, 0.1667, 0.2664], ["H", 0.8333, 0.5, 0.2664], ["H", 0.0, 0.8333, 0.2664], ["H", 1.0, 0.3333, 0.2664], ["Al", 0.1305, 0.3787, 0.8174], ["Al", 0.0544, 0.5989, 0.7878], ["Al", 0.7431, 0.0034, 0.8723], ["O", 0.5283, 0.402, 0.9124], ["O", 0.5994, 0.6553, 0.7102], ["O", 0.9431, 0.2572, 0.8097], ["O", 0.5681, 0.1458, 0.7012], ["O", 0.6547, 0.2273, 0.8135], ["O", 0.3867, 0.926, 0.8994], ["O", 0.8367, 0.1527, 0.961], ["O", 0.0176, 0.9547, 0.9594], ["O", 0.497, 0.5163, 0.6586], ["O", 0.8405, 0.3632, 0.7092], ["Al", 0.191, 0.3318, 0.7328], ["Al", 0.9009, 0.2902, 0.7363], ["Al", 0.502, 0.6942, 0.8776], ["Al", 0.6066, 0.3477, 0.8271], ["O", 0.1954, 0.6361, 0.9057], ["O", 0.767, 0.187, 0.7618], ["O", 0.8923, 0.9154, 0.8248], ["Al", 0.4321, 0.6364, 0.8141], ["O", 0.1894, 0.7658, 0.7696], ["Al", 0.8636, 0.8894, 0.7474], ["Hf", 0.0813, 0.2484, 0.8835], ["Al", 0.6046, 0.6944, 0.9382], ["O", 0.8778, 0.6585, 0.9617], ["O", 0.9346, 0.3169, 0.9054], ["O", 0.6884, 0.9991, 0.8049], ["Al", 0.5277, 0.2762, 0.685], ["O", 0.7266, 0.5064, 0.8099], ["O", 0.3182, 0.4567, 0.8061], ["O", 0.1405, 0.3588, 0.9615], ["O", 0.3263, 0.1146, 0.91], ["O", 0.681, 0.3077, 0.6606], ["Al", 0.6884, 0.0002, 0.947], ["Al", 0.9405, 0.0829, 0.6903], ["Al", 0.4774, 0.9865, 0.7188], ["O", 0.83, 0.1431, 0.6604], ["O", 0.6868, 0.0085, 0.9089], ["O", 0.0851, 0.8948, 0.9117], ["O", 0.958, 0.0423, 0.7721], ["Al", 0.3963, 0.3955, 0.8897], ["O", 0.9404, 0.4408, 0.9609], ["O", 0.6847, 0.8466, 0.9612], ["O", 0.6459, 0.4626, 0.6995], ["O", 0.0041, 0.6725, 0.7172], ["Al", 0.6867, 0.545, 0.8899], ["O", 0.9051, 0.453, 0.7765], ["O", 0.6754, 0.8008, 0.6634], ["O", 0.1472, 0.5562, 0.8131], ["O", 0.6457, 0.3509, 0.9606], ["Al", 0.7509, 0.7722, 0.8389], ["Al", 0.385, 0.3682, 0.786], ["O", 0.3648, 0.1801, 0.6595], ["O", 0.2513, 0.2593, 0.7615], ["O", 0.8035, 0.6694, 0.8603], ["O", 0.0541, 0.0618, 0.6621], ["O", 0.8143, 0.508, 0.9103], ["O", 0.3141, 0.6364, 0.9623], ["O", 0.5224, 0.8761, 0.6983], ["O", 0.4318, 0.2923, 0.8162], ["O", 0.4316, 0.7253, 0.7837], ["Al", 0.3727, 0.835, 0.7782], ["O", 0.3935, 0.9319, 0.8122], ["O", 0.3233, 0.6404, 0.6636], ["O", 0.6664, 0.8273, 0.8647], ["O", 0.857, 0.9128, 0.7073], ["O", 0.0023, 0.538, 0.6601], ["Hf", 0.1593, 0.6008, 0.8628], ["Al", 0.3065, 0.4865, 0.9456], ["Al", 0.8103, 0.3755, 0.8875], ["Hf", 0.3234, 0.7813, 0.9331], ["O", 0.6745, 0.3917, 0.8634], ["O", 0.6929, 0.8859, 0.7455], ["Al", 0.3537, 0.7968, 0.6805], ["O", 0.8389, 0.1419, 0.7117], ["Al", 0.5761, 0.0443, 0.8222], ["O", 0.1106, 0.1882, 0.7086], ["O", 0.8118, 0.6448, 0.6602], ["O", 0.1731, 0.7929, 0.8616], ["Al", 0.8195, 0.2911, 0.7935], ["O", 0.2806, 0.4282, 0.9097], ["O", 0.1223, 0.2039, 0.8202], ["O", 0.4849, 0.5395, 0.9596], ["O", 0.2704, 0.2667, 0.8674], ["O", 0.2952, 0.8648, 0.7114], ["O", 0.3953, 0.2863, 0.7071], ["Al", 0.751, 0.2091, 0.6863], ["O", 0.75, 0.7073, 0.919], ["O", 0.6249, 0.221, 0.91], ["Al", 0.1724, 0.0722, 0.9334], ["Al", 0.6834, 0.6059, 0.7838], ["O", 0.0807, 0.1544, 0.92], ["Al", 0.1327, 0.0763, 0.7676], ["Al", 0.6643, 0.8389, 0.706], ["O", 0.5215, 0.9712, 0.9582], ["Al", 0.9322, 0.801, 0.9345], ["O", 0.6173, 0.0525, 0.8598], ["Al", 0.9721, 0.3105, 0.9435], ["Al", 0.2319, 0.1995, 0.6802], ["Al", 0.6739, 0.0038, 0.7663], ["Al", 0.2578, 0.1759, 0.8332], ["O", 0.2132, 0.8256, 0.9599], ["O", 0.5315, 0.4744, 0.7631], ["O", 0.253, 0.0344, 0.8526], ["O", 0.6106, 0.6645, 0.8134], ["O", 0.3331, 0.1851, 0.9592], ["Al", 0.4896, 0.2452, 0.9304], ["O", 0.0072, 0.6966, 0.8134], ["O", 0.8152, 0.7288, 0.7633], ["Al", 0.6605, 0.634, 0.6754], ["O", 0.5312, 0.5528, 0.874], ["Hf", 0.1899, 0.8818, 0.8213], ["Hf", 0.8743, 0.5387, 0.6898], ["Al", 0.5076, 0.471, 0.7224], ["Al", 0.8665, 0.5835, 0.8376], ["Al", 0.1381, 0.8165, 0.7335], ["O", 0.341, 0.8849, 0.6496], ["O", 0.0735, 0.3743, 0.7461], ["O", 0.2055, 0.0452, 0.7994], ["Al", 0.9358, 0.0828, 0.8122], ["O", 0.338, 0.4761, 0.7152], ["O", 0.4989, 0.9743, 0.7564], ["Al", 0.5598, 0.0564, 0.8961], ["O", 0.0999, 0.946, 0.7422], ["O", 0.488, 0.7215, 0.9158], ["O", 0.9379, 0.4962, 0.8591], ["O", 0.2216, 0.3426, 0.6604], ["O", 0.1373, 0.4115, 0.8565], ["Al", 0.2383, 0.951, 0.8875], ["Al", 0.3448, 0.5019, 0.6764], ["O", 0.9112, 0.1109, 0.862], ["O", 0.3808, 0.674, 0.8503], ["Al", 0.8133, 0.4843, 0.948]]}, "structure_after_r2scan": {"lattice_angstrom": [[9.567, 5.524, 0.0], [-9.567, 5.524, 0.0], [0.0, 0.0, 45.228]], "sites_fractional": [["Ga", 0.002, 0.5047, 0.6214], ["Ga", 0.1871, 0.8412, 0.6195], ["Ga", 0.0096, 0.0082, 0.6231], ["Ga", 0.1706, 0.3335, 0.6199], ["Ga", 0.3344, 0.6667, 0.6199], ["Ga", 0.34, 0.1726, 0.6189], ["Ga", 0.5025, 0.5033, 0.6174], ["Ga", 0.6729, 0.8341, 0.6229], ["Ga", 0.486, 0.9908, 0.6187], ["Ga", 0.6711, 0.332, 0.6199], ["Ga", 0.8379, 0.6671, 0.6197], ["Ga", 0.8328, 0.163, 0.6202], ["N", 0.1705, 0.668, 0.6057], ["N", 0.336, 0.01, 0.6026], ["N", 0.172, 0.17, 0.6054], ["N", 0.3343, 0.5022, 0.6051], ["N", 0.5047, 0.8323, 0.6072], ["N", 0.5073, 0.3385, 0.6057], ["N", 0.6721, 0.6704, 0.6056], ["N", 0.8388, 0.9982, 0.6071], ["N", 0.6618, 0.159, 0.6067], ["N", 0.8349, 0.4995, 0.6054], ["N", 0.0111, 0.8379, 0.6094], ["N", 0.002, 0.3351, 0.6076], ["Ga", 0.1667, 0.6664, 0.5629], ["Ga", 0.3336, 0.0015, 0.5612], ["Ga", 0.1671, 0.1667, 0.563], ["Ga", 0.3329, 0.5002, 0.5625], ["Ga", 0.5014, 0.833, 0.5634], ["Ga", 0.5011, 0.3337, 0.5628], ["Ga", 0.6677, 0.668, 0.5629], ["Ga", 0.834, 0.9991, 0.5639], ["Ga", 0.6658, 0.1654, 0.5633], ["Ga", 0.8335, 0.4999, 0.5629], ["Ga", 0.0021, 0.835, 0.5643], ["Ga", 0.0005, 0.334, 0.5638], ["N", 0.0, 0.5, 0.5488], ["N", 0.1667, 0.8333, 0.5488], ["N", 0.0, 0.0, 0.5488], ["N", 0.1667, 0.3333, 0.5488], ["N", 0.3333, 0.6667, 0.5488], ["N", 0.3333, 0.1667, 0.5488], ["N", 0.5, 0.5, 0.5488], ["N", 0.6667, 0.8333, 0.5488], ["N", 0.5, 0.0, 0.5488], ["N", 0.6667, 0.3333, 0.5488], ["N", 0.8333, 0.6667, 0.5488], ["N", 0.8333, 0.1667, 0.5488], ["Ga", 0.0, 0.5, 0.5055], ["Ga", 0.1667, 0.8333, 0.5055], ["Ga", 0.0, 0.0, 0.5055], ["Ga", 0.1667, 0.3333, 0.5055], ["Ga", 0.3333, 0.6667, 0.5055], ["Ga", 0.3333, 0.1667, 0.5055], ["Ga", 0.5, 0.5, 0.5055], ["Ga", 0.6667, 0.8333, 0.5055], ["Ga", 0.5, 0.0, 0.5055], ["Ga", 0.6667, 0.3333, 0.5055], ["Ga", 0.8333, 0.6667, 0.5055], ["Ga", 0.8333, 0.1667, 0.5055], ["N", 0.1667, 0.6667, 0.4914], ["N", 0.3333, 1.0, 0.4914], ["N", 0.1667, 0.1667, 0.4914], ["N", 0.3333, 0.5, 0.4914], ["N", 0.5, 0.8333, 0.4914], ["N", 0.5, 0.3333, 0.4914], ["N", 0.6667, 0.6667, 0.4914], ["N", 0.8333, 1.0, 0.4914], ["N", 0.6667, 0.1667, 0.4914], ["N", 0.8333, 0.5, 0.4914], ["N", 0.0, 0.8333, 0.4914], ["N", 1.0, 0.3333, 0.4914], ["Ga", 0.1667, 0.6667, 0.4481], ["Ga", 0.3333, 1.0, 0.4481], ["Ga", 0.1667, 0.1667, 0.4481], ["Ga", 0.3333, 0.5, 0.4481], ["Ga", 0.5, 0.8333, 0.4481], ["Ga", 0.5, 0.3333, 0.4481], ["Ga", 0.6667, 0.6667, 0.4481], ["Ga", 0.8333, 1.0, 0.4481], ["Ga", 0.6667, 0.1667, 0.4481], ["Ga", 0.8333, 0.5, 0.4481], ["Ga", 0.0, 0.8333, 0.4481], ["Ga", 1.0, 0.3333, 0.4481], ["N", 0.0, 0.5, 0.4339], ["N", 0.1667, 0.8333, 0.4339], ["N", 0.0, 0.0, 0.4339], ["N", 0.1667, 0.3333, 0.4339], ["N", 0.3333, 0.6667, 0.4339], ["N", 0.3333, 0.1667, 0.4339], ["N", 0.5, 0.5, 0.4339], ["N", 0.6667, 0.8333, 0.4339], ["N", 0.5, 0.0, 0.4339], ["N", 0.6667, 0.3333, 0.4339], ["N", 0.8333, 0.6667, 0.4339], ["N", 0.8333, 0.1667, 0.4339], ["Ga", 0.0, 0.5, 0.3907], ["Ga", 0.1667, 0.8333, 0.3907], ["Ga", 0.0, 0.0, 0.3907], ["Ga", 0.1667, 0.3333, 0.3907], ["Ga", 0.3333, 0.6667, 0.3907], ["Ga", 0.3333, 0.1667, 0.3907], ["Ga", 0.5, 0.5, 0.3907], ["Ga", 0.6667, 0.8333, 0.3907], ["Ga", 0.5, 0.0, 0.3907], ["Ga", 0.6667, 0.3333, 0.3907], ["Ga", 0.8333, 0.6667, 0.3907], ["Ga", 0.8333, 0.1667, 0.3907], ["N", 0.1667, 0.6667, 0.3765], ["N", 0.3333, 1.0, 0.3765], ["N", 0.1667, 0.1667, 0.3765], ["N", 0.3333, 0.5, 0.3765], ["N", 0.5, 0.8333, 0.3765], ["N", 0.5, 0.3333, 0.3765], ["N", 0.6667, 0.6667, 0.3765], ["N", 0.8333, 1.0, 0.3765], ["N", 0.6667, 0.1667, 0.3765], ["N", 0.8333, 0.5, 0.3765], ["N", 0.0, 0.8333, 0.3765], ["N", 1.0, 0.3333, 0.3765], ["H", 0.3333, 1.0, 0.354], ["H", 0.1667, 0.1667, 0.354], ["H", 0.3333, 0.5, 0.354], ["H", 0.5, 0.8333, 0.354], ["H", 0.6667, 0.6667, 0.354], ["H", 0.6667, 0.1667, 0.354], ["H", 0.8333, 0.5, 0.354], ["H", 0.0, 0.8333, 0.354], ["H", 1.0, 0.3333, 0.354], ["Ga", 0.9922, 0.4951, 0.0007], ["Ga", 0.1675, 0.8325, 0.9983], ["Ga", 0.998, 0.9941, 0.9987], ["Ga", 0.1578, 0.3317, 0.0015], ["Ga", 0.3266, 0.6628, 0.0024], ["Ga", 0.3301, 0.1694, 0.999], ["Ga", 0.4972, 0.5026, 0.9992], ["Ga", 0.6648, 0.8331, 0.002], ["Ga", 0.4949, 0.996, 0.9985], ["Ga", 0.6568, 0.3314, 0.0005], ["Ga", 0.8387, 0.6689, 0.0018], ["Ga", 0.8301, 0.1653, 0.0024], ["N", 0.1588, 0.662, 0.0144], ["N", 0.3332, 0.0025, 0.0133], ["N", 0.1603, 0.1648, 0.0133], ["N", 0.329, 0.4961, 0.0148], ["N", 0.496, 0.8307, 0.0147], ["N", 0.4939, 0.336, 0.0144], ["N", 0.6675, 0.6664, 0.0135], ["N", 0.8336, 0.9987, 0.0144], ["N", 0.6609, 0.1648, 0.0136], ["N", 0.827, 0.4966, 0.0149], ["N", 0.0036, 0.8336, 0.0149], ["N", 0.9934, 0.3312, 0.0158], ["Ga", 0.165, 0.6664, 0.0574], ["Ga", 0.3335, 0.0004, 0.0566], ["Ga", 0.1659, 0.166, 0.0568], ["Ga", 0.3331, 0.4992, 0.0577], ["Ga", 0.4994, 0.8337, 0.0577], ["Ga", 0.4988, 0.3337, 0.0573], ["Ga", 0.6666, 0.666, 0.0573], ["Ga", 0.8345, 1.0, 0.0576], ["Ga", 0.6651, 0.1663, 0.0571], ["Ga", 0.8325, 0.4993, 0.0576], ["Ga", 0.0014, 0.8339, 0.0575], ["Ga", 0.9995, 0.3336, 0.0583], ["N", 0.0, 0.5, 0.0716], ["N", 0.1667, 0.8333, 0.0716], ["N", 0.0, 0.0, 0.0716], ["N", 0.1667, 0.3333, 0.0716], ["N", 0.3333, 0.6667, 0.0716], ["N", 0.3333, 0.1667, 0.0716], ["N", 0.5, 0.5, 0.0716], ["N", 0.6667, 0.8333, 0.0716], ["N", 0.5, 0.0, 0.0716], ["N", 0.6667, 0.3333, 0.0716], ["N", 0.8333, 0.6667, 0.0716], ["N", 0.8333, 0.1667, 0.0716], ["Ga", 0.0, 0.5, 0.1148], ["Ga", 0.1667, 0.8333, 0.1148], ["Ga", 0.0, 0.0, 0.1148], ["Ga", 0.1667, 0.3333, 0.1148], ["Ga", 0.3333, 0.6667, 0.1148], ["Ga", 0.3333, 0.1667, 0.1148], ["Ga", 0.5, 0.5, 0.1148], ["Ga", 0.6667, 0.8333, 0.1148], ["Ga", 0.5, 0.0, 0.1148], ["Ga", 0.6667, 0.3333, 0.1148], ["Ga", 0.8333, 0.6667, 0.1148], ["Ga", 0.8333, 0.1667, 0.1148], ["N", 0.1667, 0.6667, 0.129], ["N", 0.3333, 1.0, 0.129], ["N", 0.1667, 0.1667, 0.129], ["N", 0.3333, 0.5, 0.129], ["N", 0.5, 0.8333, 0.129], ["N", 0.5, 0.3333, 0.129], ["N", 0.6667, 0.6667, 0.129], ["N", 0.8333, 1.0, 0.129], ["N", 0.6667, 0.1667, 0.129], ["N", 0.8333, 0.5, 0.129], ["N", 0.0, 0.8333, 0.129], ["N", 1.0, 0.3333, 0.129], ["Ga", 0.1667, 0.6667, 0.1723], ["Ga", 0.3333, 1.0, 0.1723], ["Ga", 0.1667, 0.1667, 0.1723], ["Ga", 0.3333, 0.5, 0.1723], ["Ga", 0.5, 0.8333, 0.1723], ["Ga", 0.5, 0.3333, 0.1723], ["Ga", 0.6667, 0.6667, 0.1723], ["Ga", 0.8333, 1.0, 0.1723], ["Ga", 0.6667, 0.1667, 0.1723], ["Ga", 0.8333, 0.5, 0.1723], ["Ga", 0.0, 0.8333, 0.1723], ["Ga", 1.0, 0.3333, 0.1723], ["N", 0.0, 0.5, 0.1864], ["N", 0.1667, 0.8333, 0.1864], ["N", 0.0, 0.0, 0.1864], ["N", 0.1667, 0.3333, 0.1864], ["N", 0.3333, 0.6667, 0.1864], ["N", 0.3333, 0.1667, 0.1864], ["N", 0.5, 0.5, 0.1864], ["N", 0.6667, 0.8333, 0.1864], ["N", 0.5, 0.0, 0.1864], ["N", 0.6667, 0.3333, 0.1864], ["N", 0.8333, 0.6667, 0.1864], ["N", 0.8333, 0.1667, 0.1864], ["Ga", 0.0, 0.5, 0.2297], ["Ga", 0.1667, 0.8333, 0.2297], ["Ga", 0.0, 0.0, 0.2297], ["Ga", 0.1667, 0.3333, 0.2297], ["Ga", 0.3333, 0.6667, 0.2297], ["Ga", 0.3333, 0.1667, 0.2297], ["Ga", 0.5, 0.5, 0.2297], ["Ga", 0.6667, 0.8333, 0.2297], ["Ga", 0.5, 0.0, 0.2297], ["Ga", 0.6667, 0.3333, 0.2297], ["Ga", 0.8333, 0.6667, 0.2297], ["Ga", 0.8333, 0.1667, 0.2297], ["N", 0.1667, 0.6667, 0.2438], ["N", 0.3333, 1.0, 0.2438], ["N", 0.1667, 0.1667, 0.2438], ["N", 0.3333, 0.5, 0.2438], ["N", 0.5, 0.8333, 0.2438], ["N", 0.5, 0.3333, 0.2438], ["N", 0.6667, 0.6667, 0.2438], ["N", 0.8333, 1.0, 0.2438], ["N", 0.6667, 0.1667, 0.2438], ["N", 0.8333, 0.5, 0.2438], ["N", 0.0, 0.8333, 0.2438], ["N", 1.0, 0.3333, 0.2438], ["H", 0.3333, 1.0, 0.2664], ["H", 0.1667, 0.1667, 0.2664], ["H", 0.3333, 0.5, 0.2664], ["H", 0.5, 0.8333, 0.2664], ["H", 0.6667, 0.6667, 0.2664], ["H", 0.6667, 0.1667, 0.2664], ["H", 0.8333, 0.5, 0.2664], ["H", 0.0, 0.8333, 0.2664], ["H", 1.0, 0.3333, 0.2664], ["Al", 0.1222, 0.3886, 0.8171], ["Al", 0.0428, 0.6066, 0.788], ["Al", 0.7365, 0.0149, 0.8716], ["O", 0.5224, 0.4113, 0.9118], ["O", 0.5911, 0.662, 0.7099], ["O", 0.9335, 0.2626, 0.809], ["O", 0.5604, 0.151, 0.7009], ["O", 0.6434, 0.2355, 0.8131], ["O", 0.3797, 0.9342, 0.8993], ["O", 0.8331, 0.1576, 0.9607], ["O", 0.0128, 0.9603, 0.9592], ["O", 0.4942, 0.5205, 0.6583], ["O", 0.8326, 0.3684, 0.7089], ["Al", 0.1832, 0.3404, 0.7324], ["Al", 0.892, 0.2949, 0.736], ["Al", 0.4966, 0.7047, 0.8768], ["Al", 0.5976, 0.3579, 0.8265], ["O", 0.1875, 0.643, 0.9055], ["O", 0.7563, 0.1932, 0.7614], ["O", 0.8843, 0.9294, 0.8237], ["Al", 0.4251, 0.6485, 0.8132], ["O", 0.1772, 0.7705, 0.7693], ["Al", 0.8446, 0.8986, 0.7479], ["Hf", 0.076, 0.259, 0.8839], ["Al", 0.599, 0.7014, 0.9374], ["O", 0.8725, 0.6645, 0.9612], ["O", 0.9292, 0.3273, 0.9056], ["O", 0.6681, 0.0031, 0.8042], ["Al", 0.522, 0.2826, 0.6851], ["O", 0.7169, 0.5164, 0.8094], ["O", 0.3105, 0.4689, 0.8056], ["O", 0.1373, 0.3677, 0.9616], ["O", 0.3206, 0.1243, 0.9092], ["O", 0.675, 0.3134, 0.6605], ["Al", 0.6836, 0.0065, 0.9464], ["Al", 0.9341, 0.0892, 0.6904], ["Al", 0.4661, 0.99, 0.7177], ["O", 0.8219, 0.1469, 0.6601], ["O", 0.6796, 0.0175, 0.9085], ["O", 0.0791, 0.9028, 0.9113], ["O", 0.9582, 0.0511, 0.7702], ["Al", 0.3905, 0.4057, 0.8892], ["O", 0.9351, 0.4457, 0.9608], ["O", 0.6795, 0.8525, 0.9607], ["O", 0.6415, 0.4709, 0.6995], ["O", 0.995, 0.6812, 0.717], ["Al", 0.6816, 0.556, 0.8894], ["O", 0.8945, 0.4597, 0.7768], ["O", 0.6714, 0.805, 0.6631], ["O", 0.136, 0.5636, 0.8131], ["O", 0.6423, 0.3584, 0.9603], ["Al", 0.7455, 0.7854, 0.8382], ["Al", 0.3766, 0.3794, 0.7857], ["O", 0.3582, 0.1816, 0.6596], ["O", 0.2463, 0.2701, 0.7607], ["O", 0.7971, 0.6816, 0.8596], ["O", 0.0466, 0.0661, 0.6621], ["O", 0.8086, 0.5169, 0.9099], ["O", 0.3114, 0.645, 0.962], ["O", 0.5179, 0.8847, 0.6971], ["O", 0.4233, 0.3028, 0.8158], ["O", 0.4183, 0.7321, 0.7825], ["Al", 0.3599, 0.8427, 0.778], ["O", 0.3806, 0.9398, 0.8119], ["O", 0.3207, 0.6425, 0.6627], ["O", 0.6598, 0.8388, 0.8639], ["O", 0.8491, 0.9196, 0.7077], ["O", 0.9982, 0.5441, 0.6599], ["Hf", 0.1519, 0.6099, 0.8621], ["Al", 0.3021, 0.4951, 0.9453], ["Al", 0.8038, 0.384, 0.8872], ["Hf", 0.3163, 0.7869, 0.9324], ["O", 0.6708, 0.4055, 0.8624], ["O", 0.6799, 0.8965, 0.745], ["Al", 0.3486, 0.7973, 0.6799], ["O", 0.8324, 0.1483, 0.7114], ["Al", 0.5625, 0.0524, 0.8222], ["O", 0.1042, 0.1972, 0.7081], ["O", 0.8067, 0.6491, 0.6599], ["O", 0.1687, 0.8033, 0.8611], ["Al", 0.8086, 0.2967, 0.7933], ["O", 0.2757, 0.4391, 0.9094], ["O", 0.1182, 0.2172, 0.8193], ["O", 0.4808, 0.5472, 0.9592], ["O", 0.2647, 0.2781, 0.8668], ["O", 0.2866, 0.8601, 0.7102], ["O", 0.3905, 0.2954, 0.7064], ["Al", 0.7433, 0.2136, 0.6861], ["O", 0.7453, 0.7158, 0.9184], ["O", 0.6195, 0.2318, 0.9091], ["Al", 0.1672, 0.0794, 0.933], ["Al", 0.6753, 0.6162, 0.7835], ["O", 0.0773, 0.1649, 0.9205], ["Al", 0.1341, 0.0852, 0.7656], ["Al", 0.6562, 0.8453, 0.7052], ["O", 0.518, 0.9784, 0.9581], ["Al", 0.9271, 0.8079, 0.9341], ["O", 0.6092, 0.0634, 0.8596], ["Al", 0.9679, 0.3163, 0.9433], ["Al", 0.2253, 0.2025, 0.6803], ["Al", 0.6558, 0.0108, 0.7661], ["Al", 0.2503, 0.1861, 0.8328], ["O", 0.206, 0.8314, 0.9594], ["O", 0.524, 0.4848, 0.7628], ["O", 0.2384, 0.0421, 0.8523], ["O", 0.6041, 0.678, 0.8127], ["O", 0.3303, 0.1901, 0.9589], ["Al", 0.4839, 0.2543, 0.9297], ["O", 0.996, 0.7038, 0.8137], ["O", 0.8072, 0.7413, 0.7632], ["Al", 0.6562, 0.6383, 0.6758], ["O", 0.5253, 0.5631, 0.8735], ["Hf", 0.1773, 0.8908, 0.821], ["Hf", 0.8696, 0.5448, 0.6898], ["Al", 0.5002, 0.478, 0.7223], ["Al", 0.8549, 0.5889, 0.8377], ["Al", 0.1348, 0.8228, 0.7326], ["O", 0.3385, 0.8867, 0.6492], ["O", 0.0647, 0.3811, 0.7457], ["O", 0.1979, 0.0557, 0.799], ["Al", 0.9378, 0.0956, 0.8098], ["O", 0.3306, 0.4823, 0.7147], ["O", 0.4833, 0.9813, 0.7556], ["Al", 0.5529, 0.0652, 0.896], ["O", 0.1276, 0.9704, 0.7394], ["O", 0.4826, 0.7299, 0.9151], ["O", 0.9305, 0.5046, 0.859], ["O", 0.2191, 0.3457, 0.6598], ["O", 0.1289, 0.4199, 0.8563], ["Al", 0.2313, 0.9596, 0.8869], ["Al", 0.3412, 0.5044, 0.676], ["O", 0.9068, 0.1208, 0.8633], ["O", 0.3749, 0.6846, 0.8496], ["Al", 0.8094, 0.4909, 0.9474]]}, "definitions": "The barrier for holes is the channel's valence edge less the insulator's, and that for electrons is the insulator's conduction edge less the channel's. By our own rule, the glass's valence edge passes over one filled level for every 20 anions, which in oxides usually puts it 0.2 to 0.7 eV under the highest, and with nitrogen can put it further. Its conduction edge passes over up to as many empty levels that are spread over fewer than ten atoms.", "run_times": ["r²SCAN and HSE06 on the channel's crystal (4 atoms): 11 s on 16 vCPUs (Intel Xeon).", "melt, quench and vibrations of the glass with PET-MAD, 6 runs (120 atoms): 1,011 to 3,952 s each on 4 vCPUs (AMD EPYC, Intel Xeon).", "r²SCAN relaxation of the glass in the DFT code, 6 runs (120 atoms): 106 to 282 s each on 16 vCPUs (AMD EPYC, Intel Xeon).", "levels of the glass in the DFT code, once with HSE06 and twice with dielectric-dependent PBE0, 6 runs (120 atoms): 231 to 403 s each on 16 vCPUs (AMD EPYC, Intel Xeon).", "melt and quench of the insulator on the channel with PET-MAD, 10 runs (302 atoms): 782 to 4,257 s each on 16 vCPUs (AMD EPYC, Intel Xeon).", "r²SCAN relaxation of the stack in the DFT code, 10 runs (392 atoms): 305 to 552 s each on 16 vCPUs (AMD EPYC, Intel Xeon)."]}